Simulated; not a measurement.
{"formula": "LaY3Sc4O12", "space_group": "Pm", "property": "spin–orbit splittings at the band edges", "method": {"name": "r²SCAN with spin–orbit coupling", "program": "dft", "known_error": "In our tests on 11 semiconductors with no atom heavier than tellurium, r²SCAN's split-off energies were typically 5% under the measured ones (in Carrier and Wei, arXiv:cond-mat/0403409), while its gaps are usually too narrow, and its spin splittings have had only one test against measurement (Sakano et al., arXiv:1205.3005)."}, "notes": ["The bands, and so the gap, were made self-consistent with spin–orbit coupling, with no atom moved.", "The remaining notes are on the crystal's structure and ground state.", "The gap in r²SCAN is typically 20 to 30% too narrow, by our tests."], "structure": {"cell": {"a": 5.485, "b": 7.959, "c": 5.741, "beta": 90.03}, "sites": [["La", "1a", -0.0026, 0, -0.0031], ["Y", "1a", 0.4645, 0, 0.5071], ["Y", "1b", 0.5029, 0.5, 0.3874], ["Y", "1b", 0.9655, 0.5, 0.8802], ["Sc", "2c", 0.4833, 0.255, 0.9462], ["Sc", "2c", 0.9872, 0.2538, 0.4437], ["O", "1a", 0.5825, 0, 0.8931], ["O", "1a", 0.8588, 0, 0.4116], ["O", "1b", 0.115, 0.5, 0.5], ["O", "1b", 0.3539, 0.5, 0.0059], ["O", "2c", 0.1847, 0.1944, 0.7431], ["O", "2c", 0.3008, 0.1888, 0.2579], ["O", "2c", 0.6844, 0.3206, 0.645], ["O", "2c", 0.7941, 0.3178, 0.139]], "relaxed_in": "r²SCAN", "starting_structure": "a calculated one from the Materials Project"}, "values": {"r²SCAN_gap_without_the_coupling_eV": 4.84, "r²SCAN_gap_with_the_coupling_eV": 4.84, "valence_top_at": "Γ", "conduction_bottom_at": "Γ", "valence_spin_splitting_meV": 0, "valence_spin_splitting_coefficient_α_eV_Å": "under 0.05", "conduction_spin_splitting_meV": 0, "conduction_spin_splitting_coefficient_α_eV_Å": "under 0.05"}, "ground_state": {"method": "r²SCAN", "program": "dft", "energy_above_hull_meV_per_atom": 20, "magnetic_order": "none"}, "notes_on_the_results": {"notes": ["Without the coupling, neither edge is a threefold level that lies clear of the other bands, so no split-off energy is given.", "Spins at the valence edge: the band's two branches lie within 1 meV of each other. Near Γ they have no splitting that is linear in k, or one with a coefficient under 0.05 eV Å. The fit gives about 0.047, which is too small to be resolved here.", "Spins at the conduction edge: the band's two branches lie within 1 meV of each other. Near Γ they have no splitting that is linear in k, or one with a coefficient under 0.05 eV Å. The fit gives about 0.014, which is too small to be resolved here."]}, "run_times": {"this_property": ["r²SCAN+SOC single point with band energies (20 atoms, 36 k-points, with a search for the band edges over many further k-points): 84 s on 16 vCPUs (AMD EPYC)."]}}